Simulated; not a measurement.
{"formula": "Ti5Ta2Nb", "space_group": "Fmm2", "property": "optical response and colour of a metal", "method": {"name": "r²SCAN", "program": "dft", "known_error": "In our tests on 21 metals, its reflectance near 633 nm missed the measured one by 4 percentage points in the median, but by 19 to 28 in copper, TiN and AuAl₂, and in an earlier test by 38 in VN."}, "notes": ["The spectrum is that of independent particles, without local fields or spin–orbit coupling. The free electrons' damping isn't calculated, but taken as 0.1 eV. The transitions between bands are smeared by 0.1 eV, and their lifetimes, which would smooth peaks and dips, are left out.", "A reflectance is a flat surface's at normal incidence, and the colour is that of its mirror reflection in daylight. They and ε are means over polarisations. The film is free-standing and has that mean ε, and the sunlight is AM1.5G. The sphere is far smaller than the wavelength, and a value for a range is a mean over photon energy.", "The lowest plasmon is taken as the first energy at which ε₁ rises through zero with an ε₂ under 2, or under 5 if that zero is sharp. The strongest peak of energy loss can lie far higher. Over 8 eV ε₁ often grazes zero, so the plasmon can be many eV wide, and another zero could have counted. Its energy hasn't been tested against measurement."], "values": {"unscreened_plasma_energy_of_free_electrons_eV": 4.24, "least_unscreened_plasma_energy_over_polarisations_eV": 4.08, "polarisation_of_plasmon_and_onset": "none, as they are those of the mean ε", "lowest_plasmon_eV": 18.68, "interband_onset_eV": null, "reflectance_percent": {"450 nm": 54, "550 nm": 52, "633 nm": 53, "650 nm": 54}, "permittivity_at_633_nm": {"ε1": -0.49, "ε2": 19}, "interband_ε2": {"0.5 eV": 90, "0.75 eV": 69, "1 eV": 48, "1.25 eV": 30, "1.5 eV": 23, "2 eV": 18, "3 eV": 19, "5 eV": 9.8}, "plasmonic_quality_−ε1/ε2_at_633_nm": 0.03, "colour_CIELAB": {"L*": 78, "a*": 1, "b*": -1, "C*": 1}, "sunlight_absorbed_by_an_opaque_piece_percent": 38, "daylight_through_a_10_nm_film_percent": 22, "width_of_hyperbolic_range_eV": 0.0, "absorption_of_a_small_sphere_in_water_um2_per_um3": {"400 to 700 nm": 13, "700 to 1350 nm": 4.9}, "mean_interband_ε2_from_800_to_2500_nm": 49}, "structure": {"cell": {"a": 6.732, "b": 8.787, "c": 9.471}, "sites": [["Ti", "4a", 0, 0, 0], ["Ti", "8b", 0.25, 0.25, 0.0481], ["Ti", "8d", 0.248, 0, 0.2556], ["Ta", "8c", 0, 0.2494, 0.7981], ["Nb", "4a", 0, 0, 0.507]], "relaxed_in": "r²SCAN", "starting_structure": "a calculated one from the Alexandria database"}, "ground_state": {"method": "r²SCAN", "program": "dft", "energy_above_hull_meV_per_atom": 99, "magnetic_order": "none"}, "notes_on_the_results": {"notes": ["The free electrons' plasma energy is 4.24 eV (4.1 along a, 4.3 along b and 4.3 along c). The mean ε₁ first rises through zero at 1.99 eV, but with an ε₂ of 19 that is too damped to count as a plasmon. The lowest zero that is sharp, or has little loss, is the plasmon at 18.68 eV.", "The mean ε₂ of the transitions between bands is already over 1 at 0.3 eV, the lowest energy that is looked at, so no onset is given. A clear window, in which it stays under 1 just above the plasmon, is looked for only where the plasmon lies under 5 eV.", "At 633 nm, by axis, ε is 1.7 + 18i along a, −2.0 + 18i along b and −1.2 + 20i along c. Depending on the polarisation, it reflects 50% along a, 54% along b and 55% along c, a contrast of 4 points by the unrounded values.", "The absorption of a small sphere of it in water has no strong, clear peak between 0.5 and 5 eV, but rises to 45 μm² per μm³ by 5 eV. The sphere's plasmon needs ε₁ near −3.5 and a small ε₂.", "From 2.33 eV to 3.06 eV, ε₁ is negative for one polarisation and positive for another, and that is the widest of several such stretches. But to count as hyperbolic it has to be larger in size than ε₂ in both, and no such range is 0.05 eV wide. Within that stretch it comes nearest at 2.67 eV, where ε is 0.43 + 20i along a, 1.7 + 21i along b and −1.7 + 20i along c."]}, "run_times": {"this_property": ["r²SCAN single point with independent-particle optics (8 atoms, 8×8×8 k-mesh, 136 bands, k·p interpolation between the k-points): 2.4 min on 4 vCPUs (Intel Xeon)."]}}